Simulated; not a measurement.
{"formula": "Cs2NaVF6", "space_group": "C2/m", "property": "lattice thermal conductivity", "of": {"temperature_K": 300}, "method": {"name": "the phonons' Boltzmann equation with three-phonon, four-phonon and isotope scattering but none by spins, and wave-like tunnelling between branches, on forces from r²SCAN+U", "program": "The DFT code, phono3py 4.13 and FourPhonon 1.3, with our own scripts for the force constants", "known_error": "Our test against measurement left out runs that failed such a check."}, "notes": ["The crystal is taken as perfectly ordered, and any mixing of its elements on one kind of site, as in a solid solution, would usually lower the conductivity, and greatly if their masses differ widely.", "The forces are those of the ferromagnetic state that was calculated, at 0 K. Heat that the spins carry is left out, and so is their scattering of phonons. That scattering would lower the lattice's part, above all where the spins are disordered. In our test at 300 K, MnF₂, MnO and MnTe, and NiO and Fe₂O₃ with a U, came out at 0.7 to 1.4 times their measured conductivities, but Cr₂O₃ at 3.4 times.", "An element's sites are numbered in the order in which the structure lists them.", "Wavevectors q are in the reciprocal axes of the conventional cell.", "The remaining notes are on the crystal's structure and ground state.", "In our tests on five chlorides and bromides, the gap in r²SCAN with a U was up to 1.5 eV too narrow. We have tested no fluoride, whose gap may be several eV too narrow.", "r²SCAN+U can choose the wrong magnetic order, or give one to a crystal that really has none.", "With a U, an order of the d orbitals can distort a crystal far more than it really does."], "caution": "Some of these results are doubtful; see the notes after them.", "values": {"conductivity_W_per_m_K": null}, "structure": {"cell": {"a": 10.87, "b": 6.248, "c": 10.774, "beta": 109.82}, "sites": [["Cs", "4i", 0.1268, 0, 0.3827], ["Cs", "4i", 0.2837, 0, 0.8468], ["Na", "4i", 0.4034, 0, 0.2103], ["V", "2a", 0, 0, 0], ["V", "2d", 0, 0.5, 0.5], ["F", "4i", 0.1848, 0, 0.1107], ["F", "4i", 0.3954, 0, 0.6167], ["F", "8j", 0.0386, 0.223, 0.891], ["F", "8j", 0.1102, 0.2852, 0.6156]], "relaxed_in": "r²SCAN+U (U = 1 eV on V)", "starting_structure": "a calculated one from the Materials Project"}, "ground_state": {"method": "r²SCAN+U", "program": "dft", "energy_above_hull_meV_per_atom": 0, "magnetic_order": "ferromagnetic", "kind_of_order_is_decided_in_this_method": false}, "notes_on_the_results": {"notes": ["Those differ slightly, which adds to the error of any difference between the runs, and can by itself fail a check.", "The conductivity isn't settled, since the fitted force constants miss the cubic forces by 29.0%, where the limit is 25%. That is a failure of the fit, which in a magnet or a metal can come of the electrons changing their state as the atoms move.", "The solution itself came to 1.18 W/(m K), as a mean over directions. That and the figures below may be far off, and count as no values. The force constants were fitted to the forces in 70 randomly displaced supercells, with Born charges found by perturbation theory with PBEsol+U, on the crystal as relaxed in that, with a U of 2.4 eV on V.", "By direction, the solution came to 1.20 W/(m K) along a, 1.22 along b and 1.13 along c.", "The heat capacity is 2.15 MJ/(m³ K). In displacements as large as classical thermal motion's, the cubic forces are 23% of the harmonic ones. The strongest bonds set that figure, which says little of a loosely held atom. Over all the modes, most of which carry little heat, the phonons' widths are on average 4.9% of their frequencies. Four-phonon collisions make 9% of the scattering of those that carry the heat.", "Half of the heat is carried by phonons below 37 cm⁻¹, and nine tenths below 97, in a spectrum that reaches 555 and whose widest gap runs from 356 to 467. Half is carried by free paths of over 16 nm, in modes that hold 0.68% of the heat capacity. Half is carried by phonons that are faster than 1.9 km/s, and half by those that live longer than 8.1 ps. These medians follow whichever modes still carry the heat, so more scattering can raise them.", "By frequency, in steps of 25 cm⁻¹ from zero, the shares of the heat are 19, 55, 13, 4, 2, 1, 0, 0, 0 and 1%, with 5% above 250. By branch, counted from the lowest at each wavevector, the first 6 carry 22, 24, 28, 3, 4 and 1%, and the other 54 together 18%.", "These are the 8 modes with the largest shares of the heat on this mesh of 350 wavevectors, each with its number of equivalent wavevectors, its frequency, speed and lifetime, and their joint share: branch 3 at q = (0, 0, 1/5), ×2, 26 cm⁻¹, 3.8 km/s, 24 ps, 4.2%; branch 3 at q = (1/5, 0, 0), ×2, 25 cm⁻¹, 3.7 km/s, 24 ps, 3.9%; branch 3 at q = (0, 1/7, 0), ×2, 29 cm⁻¹, 3.6 km/s, 17 ps, 3.5%; branch 3 at q = (1/5, 1/7, 0), ×4, 37 cm⁻¹, 3.3 km/s, 11 ps, 3.0%; branch 3 at q = (1/5, 0, −1/5), ×2, 27 cm⁻¹, 3.4 km/s, 17 ps, 2.5%; branch 3 at q = (0, 1/7, 1/5), ×4, 37 cm⁻¹, 3.3 km/s, 9.2 ps, 2.4%; branch 3 at q = (1/5, 1/7, −1/5), ×4, 40 cm⁻¹, 3.3 km/s, 8.6 ps, 2.2%; branch 2 at q = (0, 1/7, 1/5), ×4, 22 cm⁻¹, 2.0 km/s, 18 ps, 1.8%. The modes nearest Γ also stand for the longer waves that the mesh misses, so their shares, and those of the lowest frequencies, depend on the mesh.", "It would be 9% higher without four-phonon scattering, the same with one isotope of each element, and 1% lower by relaxation times, which treat every collision as resisting the flow. Tunnelling between modes gives 20% of it, or 0.23 W/(m K), which is left out of the shares of the heat above. Our own correction for the longest sound waves, which phono3py's mesh samples poorly, gives 13% of the conductivity. In grains of 100 nm, whose walls scatter every phonon, it is 0.99 W/(m K), or 84% as much. That includes 0.23 W/(m K) of tunnelling, which was calculated again with the walls' scattering added to the modes' widths. Of the heat in those grains, tunnelling aside, half is carried below 39 cm⁻¹ and nine tenths below 117, and the lowest three branches carry 69%. With tunnelling, the conductivity within such a grain is 1.01 W/(m K) along a, 1.04 along b and 0.94 along c. Tunnelling isn't calculated again for the mean values without four-phonon scattering and with one isotope of each element, but is held at 0.23 W/(m K).", "By the fitted force constants, the lowest optical mode at Γ is 55 cm⁻¹, moving the atoms mostly along a, with 81% of its kinetic energy on Cs (64% on Cs2 and 17% on Cs1) and 17% on F; and the lowest mode of the waves that double the cell, at q = (0, 0, 1/2), is 30 cm⁻¹, moving the atoms mostly along a, with 69% of its kinetic energy on Cs (57% on Cs1 and 12% on Cs2) and 20% on F (12% on F4). Under 40 cm⁻¹ the fit can be off by tens of cm⁻¹, and can hide a weak instability. A mode can be low because its atoms are heavy, so these shares needn't show which atom is held most loosely.", "At 300 K its phonons are strongly damped. Heat then also shifts their frequencies, which is left out, and can change the value by a third or more.", "A separate calculation of its harmonic spectrum, by frozen waves, found no imaginary mode at its own wavevectors.", "The remaining notes are on the crystal's structure and ground state.", "The crystal's structure is within 0.1 Å of space group R-3m.", "The crystal's relaxation began in space group R-3m with 20 atoms in the primitive cell, and didn't keep that symmetry.", "The magnetic order is undecided, since the lowest states are too close to rank with confidence."]}, "run_times": {"this_property": ["Drawing of randomly displaced supercells: 1 s on 4 vCPUs (AMD EPYC).", "r²SCAN+U single point, 71 runs (spin-polarised): from 53 s (60 atoms, 6 k-points) to 17 min (100 atoms, 18 k-points) on 16 vCPUs (AMD EPYC), summing to 4.1 h.", "r²SCAN+U single point (100 atoms, 3 k-points, spin-polarised): 35 min on 16 vCPUs (AMD EPYC).", "r²SCAN+U single point, 2 runs (100 atoms, spin-polarised): 27 min (4 k-points) and 47 min (6 k-points) on 32 vCPUs (AMD EPYC).", "r²SCAN+U single point, with its SCF unconverged, 2 runs (100 atoms, spin-polarised): 11 min (4 k-points) and 17 min (6 k-points) on 16 vCPUs (AMD EPYC).", "PBEsol+U single point, 4 runs (20 atoms, spin-polarised): from 11 s (18 k-points, light settings) to 21 s (30 k-points) on 4 vCPUs (AMD EPYC), summing to 64 s.", "PBEsol+U search for the lowest filling of the orbitals, 2 runs (20 atoms, 15 k-points, spin-polarised, light settings): 11 s to 4.3 min each on 4 vCPUs (AMD EPYC).", "PBEsol+U relaxation, 2 runs (20 atoms, spin-polarised): 18 s (30 k-points, 6 steps) and 18 s (108 k-points, 2 steps) on 16 vCPUs (AMD EPYC).", "PBEsol+U single point with band energies, 2 runs (20 atoms, 108 k-points, spin-polarised): 19 s (bands at 32 k-points) and 26 s (bands at 77 k-points) on 16 vCPUs (AMD EPYC).", "PBEsol+U DFPT permittivity and Born charges with their ground state (20 atoms, 64 k-points, further k-points of its own for the field's response, spin-polarised): 2.4 min on 16 vCPUs (AMD EPYC).", "phono3py and FourPhonon, phonon Boltzmann transport with three-phonon scattering and randomly sampled four-phonon processes, after a fit of force constants to given forces (20 atoms, 350 three-phonon q-points): 6.6 min on 16 vCPUs (Intel Xeon).", "Together these used 125 vCPU-hours."]}}